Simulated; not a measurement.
{"formula": "CsCeS2F", "space_group": "P2_1/m", "property": "Bader charges", "method": {"name": "r²SCAN+rVV10, with Bader's analysis of the density", "program": "our DFT code", "known_error": "In our tests on over 100 crystals, our DFT code's and VASP's mean charges of an element differed by 0.01 e in the median, and by about 0.3 e at most, in perchlorates, where our DFT code's match a calculation with all the electrons."}, "notes": ["A Bader charge is not an oxidation state: in a salt it's usually smaller, and in an alloy it also counts how the atoms share the space.", "Our own script averages the atoms' charges, and gives any maximum of the density on a bond between two like atoms of a non-metal or metalloid to those atoms.", "The remaining notes are on the crystal's structure and ground state.", "The gap in r²SCAN+rVV10 is typically 20 to 30% too narrow, by our tests."], "values": {"mean_charges_e": {"Cs": 0.86, "Ce": 2.08, "S": -1.1, "F": -0.76}, "mean_basin_volumes_Å3": {"Cs": 37.5, "Ce": 18.3, "S": 35.4, "F": 17.9}}, "structure": {"cell": {"a": 8.186, "b": 4.132, "c": 9.173, "beta": 106.51}, "sites": [["Cs", "2e", 0.2055, 0.25, 0.3073], ["Ce", "2e", 0.3223, 0.25, 0.8264], ["S", "2e", 0.6618, 0.25, 0.3561], ["S", "2e", 0.6716, 0.25, 0.9695], ["F", "2e", 0.0512, 0.25, 0.7681]], "relaxed_in": "r²SCAN+rVV10", "starting_structure": "a calculated one from the Alexandria database"}, "ground_state": {"method": "r²SCAN+rVV10", "program": "our DFT code", "energy_above_hull_meV_per_atom": 56, "magnetic_order": "none"}, "notes_on_the_results": {"notes": ["The basins leave out 3% of the cell, where the density is under 0.001 electrons per bohr³."]}, "run_times": {"this_property": ["Our DFT code, r²SCAN+rVV10 single point with Bader charges (10 atoms, 144 k-points): 25 s on 16 vCPUs (Intel Xeon)."]}}